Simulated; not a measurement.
{"formula": "Sr3TiGe2O9", "space_group": "P-3m1", "property": "spin–orbit splittings at the band edges", "method": {"name": "r²SCAN with spin–orbit coupling", "program": "dft", "known_error": "In our tests on 11 semiconductors with no atom heavier than tellurium, r²SCAN's split-off energies were typically 5% under the measured ones (in Carrier and Wei, arXiv:cond-mat/0403409), while its gaps are usually too narrow, and its spin splittings have had only one test against measurement (Sakano et al., arXiv:1205.3005)."}, "notes": ["The bands, and so the gap, were made self-consistent with spin–orbit coupling, with no atom moved.", "The crystal has an inversion, which with time reversal keeps every level twofold, so no band's spins are split.", "The remaining notes are on the crystal's structure and ground state.", "In a wide-gap oxide of Ti, V, Nb, Ta, Mo or W, the gap in r²SCAN is typically 0 to 15% below the measured edge of absorption, by our tests."], "structure": {"cell": {"a": 5.425, "c": 6.646}, "sites": [["Sr", "1a", 0, 0, 0], ["Sr", "2d", "1/3", "2/3", 0.3303], ["Ti", "1b", 0, 0, 0.5], ["Ge", "2d", "1/3", "2/3", 0.8346], ["O", "3e", 0.5, 0, 0], ["O", "6i", 0.1695, 0.8305, 0.6703]], "relaxed_in": "r²SCAN", "starting_structure": "a calculated one from the Alexandria database"}, "values": {"r²SCAN_gap_without_the_coupling_eV": 3.03, "r²SCAN_gap_with_the_coupling_eV": 3.03, "valence_top_at": "A", "conduction_bottom_at": "Γ", "valence_spin_splitting_meV": 0, "valence_spin_splitting_coefficient_α_eV_Å": 0, "conduction_spin_splitting_meV": 0, "conduction_spin_splitting_coefficient_α_eV_Å": 0}, "ground_state": {"method": "r²SCAN", "program": "dft", "energy_above_hull_meV_per_atom": 31, "magnetic_order": "none"}, "notes_on_the_results": {"notes": ["Without the coupling, the valence edge at A has three levels within 2.8 meV. With it, the second pair of levels there lies 1.8 meV lower than the first, and the third 20 meV lower. The closest fit to one threefold level has a split-off energy of 19 meV. That doesn't count as a value, since unrelated levels can fit so small an energy by chance.", "Without the coupling, the conduction edge at Γ has three levels within 220 meV. With it, the second pair of levels there lies 213 meV higher than the first, and the third 230 meV higher. The closest fit to one threefold level has a split-off energy of 27 meV. That doesn't count as a value, since unrelated levels can fit so small an energy by chance."]}, "run_times": {"this_property": ["r²SCAN+SOC single point with band energies (15 atoms, 72 k-points, with a search for the band edges over many further k-points): 9 s on 16 vCPUs (AMD EPYC)."]}}